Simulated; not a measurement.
{"formula": "CaLa12Co6", "space_group": "Im-3", "property": "magnetic ground state among collinear orders", "method": {"name": "r²SCAN", "program": "dft", "known_error": "On metals of V to Ni other than oxides and halides in our tests, it told rightly whether a magnet has a net moment or is an antiferromagnet in 82 of 96, made strong magnets' net moments 14% too large on average, and gave moments to 13 of 22 that have no magnetic order. Its competing phases and elements may have used any of our builds. Put on one zero, their energies agreed within 0.13 meV per atom in nine of ten, but about one magnetic run in fifty ended in another state."}, "notes": ["The moments are spins alone, and a site's is that within a sphere whose radius is about 0.4 of its atom's shortest bond.", "Moments that are too large can reverse the polarisation's sign, as they do in iron.", "r²SCAN puts the magnetic metals Cr, Fe and Co too low in energy beside many of their compounds, so one that has been made can seem unstable, most of all where that element is among its competing phases.", "In our tests r²SCAN made most magnetic metals' net moments too large, a few by over half. A weak moment can be several times too large, and even a large one may not be real."], "caution": "Some of these results are doubtful; see the notes after them.", "values": {"magnetic_order": "ferrimagnetic", "kind_of_order_is_decided_in_this_method": true, "net_moment_μB_per_formula_unit": 0.58, "magnetisation_T": 0.012, "site_moments_μB": {"La": [0.02, -0.02, -0.06], "Co": [0.79, -0.89]}, "spin_polarisation_at_fermi_level_percent": -1, "list_of_orders": [{"order": "the ground state's order (spins opposed in none of the Co–Co pairs at 2.29 Å, 2/3 at 4.18 Å and 2/3 at 6.65 Å)", "energy_meV_per_magnetic_atom": -9.4}, {"order": "spins opposed in none of the Co–Co pairs at 2.29 Å, 1/3 at 4.18 Å and 2/3 at 6.65 Å", "energy_meV_per_magnetic_atom": -6.2}, {"order": "spins opposed in none of the Co–Co pairs at 2.29 Å, all at 4.18 Å and none at 6.65 Å", "energy_meV_per_magnetic_atom": -0.9}, {"order": "spins opposed in none of the Co–Co pairs at 2.29 Å, all at 4.18 Å and all at 6.65 Å (0.8 μB on only 2/3 of the Co)", "energy_meV_per_magnetic_atom": -0.8}, {"order": "parallel spins", "energy_meV_per_magnetic_atom": 0}]}, "structure": {"cell": {"a": 10.351}, "sites": [["Ca", "2a", 0, 0, 0], ["La", "24g", 0, 0.1979, 0.3187], ["Co", "12e", 0.1098, 0, 0.5]], "relaxed_in": "r²SCAN", "starting_structure": "a calculated one from the Alexandria database"}, "ground_state": {"method": "r²SCAN", "program": "dft", "energy_above_hull_meV_per_atom": 74}, "notes_on_the_results": {"notes": ["By their coarse meshes of k-points, the list's energies can be several meV off.", "The polarisation is averaged over about 0.1 eV, and is negative since it favours the minority spin.", "Spins are parallel out to 2.27 Å, and opposed in 2/3 of the Co–Co pairs at 4.20 Å.", "This is the lowest state found from 11 collinear starts. The list's distances and energies, per Co, are from rougher runs with fewer k-points, on the structure relaxed from parallel spins. With the two compared states relaxed and with the full k-points, this state lies 10.4 meV per Co below parallel spins. The list leaves out further states, from +1.3 up.", "By our own fit to the orders' energies, the couplings compete. So a non-collinear order, which this search leaves out, is likely to be lower.", "In its magnetic order, a distortion strains the crystal by up to 0.3%, which is averaged out in the structure that is given."]}}